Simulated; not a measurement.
{"formula": "WO3", "space_group": "P2_1/c", "property": "vacancy", "of": {"defect": "W vacancy", "site": ["W", "4e", 0.4688, 0.5255, 0.7168], "charge": 0}, "method": {"name": "r²SCAN supercell, relaxed in a fixed cell", "program": "dft", "known_error": "In 25 pure metals the vacancy's energy was 0.3 eV from the measured one on average and up to 1.1 eV off, and five vacancies other than O's in compounds with a gap were 0.2 to 1.1 eV too low; no alloy or metallic compound was checked, and of magnetic compounds only two oxides, whose O vacancies were 0.3 and 0.9 eV too high."}, "notes": ["Those differ slightly, which adds to the error of any difference between the runs, and can by itself fail a check.", "It is in a supercell of 64 atoms that repeats every 10.5 Å.", "In the compound the chemical potential of W is at most its element's, and wherever it is lower, the vacancy costs less by as much.", "Only the neutral defect was calculated, though in a crystal with a gap a charged one may cost less.", "An element's sites are numbered in the order in which the structure lists them.", "The values leave out spin–orbit coupling.", "The remaining notes are on the crystal's structure and ground state.", "The gap in r²SCAN is typically 20 to 30% too narrow, by our tests."], "caution": "Some of these results are doubtful; see the notes after them.", "values": {"formation_energy_with_its_atom_put_in_its_element_eV": 13.67, "element_as": "bcc W (space group Im-3m)", "change_of_net_moment_muB": 0.0}, "structure": {"cell": {"a": 7.341, "b": 7.554, "c": 10.603, "beta": 133.12}, "sites": [["W", "4e", 0.0331, 0.0301, 0.2807], ["W", "4e", 0.4688, 0.5255, 0.7168], ["O", "4e", 0.0229, 0.2406, 0.7353], ["O", "4e", 0.2134, 0.0106, 0.9951], ["O", "4e", 0.2238, 0.0355, 0.5055], ["O", "4e", 0.2787, 0.5339, 0.2787], ["O", "4e", 0.2801, 0.5336, 0.7807], ["O", "4e", 0.5026, 0.7405, 0.2206]], "relaxed_in": "r²SCAN", "starting_structure": "a measured one from the Crystallography Open Database"}, "ground_state": {"method": "r²SCAN", "program": "dft", "energy_above_hull_meV_per_atom": 0, "magnetic_order": "none"}, "notes_on_the_results": {"notes": ["Of the sites that DFT relaxed, the cheapest is W2. With no atom moved, it would take 22.51 eV in a run without spin, and perhaps far less with spin.", "Relaxing moves the nearest atoms: 5 O by between 0.72 Å inwards and 0.15 Å outwards. That counts only the distance from the site, and the whole move is up to 1.58 Å. The distances that shorten by 0.4 Å or more, to under 3.6 Å, are 2 O–O from 2.73 to 1.27 Å, 1 O–W from 4.12 to 3.06 Å, 1 O–O from 2.73 to 2.16 Å, 1 O–O from 3.18 to 2.66 Å, 1 O–O from 3.83 to 3.02 Å, 1 O–O from 3.46 to 3.02 Å and 6 more, which may include new bonds.", "The crystal's gap in r²SCAN is 2.04 eV, and the vacancy leaves 2.0 empty states in it, about 1.0 eV above the valence band.", "Many real oxides, nitrides and halides trap a hole on one or two anions beside a cation's vacancy, and a functional without exact exchange tends to spread it. So such a vacancy's empty levels may lie much deeper in the gap, and nothing here shows that it is a shallow acceptor.", "One W lies 7.3 Å away, about as far as the supercell reaches, yet its bond to one O, which is 5.5 Å from the defect, goes from 1.91 to 2.03 Å. So the distortion may be that of the defect and its copies together, and a lone one's may differ. A learned potential (PET-OMat) gave DFT its first guesses. It also pushed the atoms around this vacancy to look for other minima, and found eight low ones. One of those led DFT to the form that counts. Such a search can miss a still lower one. 12 further starting structures for DFT had a new bond or two between the vacancy's anions. Those gave no clearly lower form. Also relaxed: W2 from another pushed guess, 0.03 eV higher (its largest move is O's 1.64 Å and its shortest new contact is O–O at 1.24 Å); W1 from its first guess, 0.10 eV higher (its largest move is O's 1.82 Å and its shortest new contact is O–O at 1.25 Å); W2 from another pushed guess, 0.11 eV higher (its largest move is O's 1.78 Å and its shortest new contact is O–O at 1.26 Å); W2 from its first guess, 0.14 eV higher; W1 from a starting structure with bonded anions, 0.23 eV higher; W2 from another pushed guess, 0.34 eV higher; W1 from a starting structure with bonded anions, 0.39 eV higher; W2 from a starting structure with bonded anions, 0.46 eV higher; W1 from the undistorted crystal, 0.51 eV higher; W2 from another pushed guess, 0.53 eV higher; W2 from a starting structure with bonded anions, 0.72 eV higher; W2 from a starting structure with bonded anions, 0.78 eV higher; and 4 more."]}, "run_times": {"this_property": ["The learned potential PET-OMat, relaxations of a supercell with a vacancy (63 atoms, 2 defect positions): 5.3 min on 16 vCPUs (AMD EPYC).", "r²SCAN relaxation in a fixed cell, 28 runs (8 k-points): from 28 s (64 atoms, 6 steps) to 3.7 min (63 atoms, 46 steps) on 16 vCPUs (AMD EPYC), summing to 41 min.", "r²SCAN single point, 56 runs (63 atoms): from 14 s (8 k-points) to 2.0 min (8 k-points, spin-polarised) on 16 vCPUs, summing to 40 min.", "r²SCAN single point, 2 runs (32 atoms): 13 s (16 k-points) and 20 s (32 k-points) on 4 vCPUs (AMD EPYC).", "r²SCAN single point, 2 runs (63 atoms, 8 k-points, spin-polarised): 2.4 to 3.0 min each on 16 vCPUs (AMD EPYC).", "Together these used 25 vCPU-hours.", "Its runs, timed or not, include those on the perfect crystal, but not any shared ones behind its element's energy."]}}